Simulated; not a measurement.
{"formula": "ZnSnP2O7", "space_group": "P-1", "property": "orbital make-up of the electronic states", "method": {"name": "r²SCAN, with Löwdin's projections of the states", "program": "our DFT code", "known_error": "In our tests on 61 crystals, our DFT code and VASP agreed within 0.05 eV on a centre and 1 point on a share nine times in ten, but another choice of orbitals often changes a share by 10 to 60% of itself, and typically moves a centre by 0.1 eV, or by 0.3 for an early metal's d and 0.7 for a metal's p."}, "notes": ["Our DFT code projects the states on free atoms' orbitals, made orthogonal by Löwdin's method, and our own script averages over energy, so counts and shares are approximate.", "A shell's centre is the mean energy of the middle 80% of its filled states, over all its element's atoms, and its marks are the means around their 10% and 90% points. Its count includes its share of the bonds, so a formally empty shell has one too.", "In our tests against measurement (in arXiv:1505.05245 and arXiv:2007.11150), r²SCAN put the d states of Zn and Cd 1.6 to 3.2 eV too high.", "Energies are from the valence-band top, and states are counted down to −12 eV, or −17 for Zn 3d and Sn 5s. A shell may have gaps between its marks, so its centre is a mean and needn't be a level. Weight in a distant band can pull a mark far out, and the centre too.", "The shares of the highest filled and the lowest empty state are means over any states that are degenerate with them. Those within 0.3 eV can differ, since a flatter band nearby can outweigh that state.", "These states are calculated without spin–orbit coupling, which would split Sn 5p.", "The remaining notes are on the crystal's structure and ground state.", "The gap in r²SCAN is typically 20 to 30% too narrow, by our tests."], "caution": "Some of these results are doubtful; see the notes after them.", "values": {"filled_shells": {"Zn 3d": {"electrons_per_atom": 10.0, "centre_eV": -5.71, "lower_mark_eV": -7.0, "upper_mark_eV": -4.0}, "Sn 5s": {"electrons_per_atom": 1.7, "centre_eV": -3.63, "lower_mark_eV": -8.8, "upper_mark_eV": -0.1}, "Sn 5p": {"electrons_per_atom": 1.0, "centre_eV": -4.58, "lower_mark_eV": -8.2, "upper_mark_eV": -0.7}, "P 3p": {"electrons_per_atom": 1.1, "centre_eV": -6.9, "lower_mark_eV": -10.2, "upper_mark_eV": -3.9}, "O 2p": {"electrons_per_atom": 5.1, "centre_eV": -4.56, "lower_mark_eV": -8.4, "upper_mark_eV": -2.1}}, "shares_within_0.3_eV_of_the_valence_band_top_percent": {"Sn 5s": 52, "O 2p": 35, "Sn 5p": 7, "P 3p": 1, "the rest": 5}, "shares_within_0.3_eV_of_the_conduction_band_bottom_percent": {"Sn 5p": 46, "O 2p": 8, "Sn 5s": 3, "P 3p": 2, "the rest": 41}, "shares_of_the_highest_filled_state_percent": {"Sn 5s": 51, "O 2p": 37, "Sn 5p": 7, "P 3p": 1, "the rest": 4}, "shares_of_the_lowest_empty_state_percent": {"Sn 5p": 18, "O 2p": 5, "P 3p": 3, "the rest": 74}}, "structure": {"cell": {"a": 6.676, "b": 6.627, "c": 6.896, "alpha": 87.35, "beta": 81.29, "gamma": 65.32}, "sites": [["Zn", "2i", 0.1002, 0.3345, 0.3136], ["Sn", "2i", 0.2406, 0.8968, 0.843], ["P", "2i", 0.2491, 0.7649, 0.3827], ["P", "2i", 0.328, 0.3376, 0.8708], ["O", "2i", 0.1124, 0.624, 0.4182], ["O", "2i", 0.1161, 0.9976, 0.3102], ["O", "2i", 0.1416, 0.5659, 0.854], ["O", "2i", 0.3211, 0.1685, 0.7352], ["O", "2i", 0.3463, 0.2655, 0.0845], ["O", "2i", 0.3644, 0.7656, 0.5553], ["O", "2i", 0.4428, 0.6354, 0.205]], "relaxed_in": "r²SCAN", "starting_structure": "a calculated one from the Materials Project"}, "ground_state": {"method": "r²SCAN", "program": "our DFT code", "energy_above_hull_meV_per_atom": 53, "magnetic_order": "none"}, "notes_on_the_results": {"notes": ["What a shell has below the lowest energy that is counted, as in the 2s bands of N, O and F, is left out, so its count can be short. That limit may run through a band here, so the marks and centres of P 3p may depend on it.", "The rest of the states lies in shells that aren't named, such as most elements' outer s, or in no orbital, as between the atoms. At the conduction-band bottom it is so large that the named shells are a poor description. Most metals' empty p shells aren't projected on, so their neighbours' counts and shares take in part of that weight.", "The remaining notes are on the crystal's structure and ground state.", "Another structure of this formula, one from the Materials Project in space group P2_1/c, lies 21 meV per atom below the crystal."]}, "run_times": {"this_property": ["Our DFT code, r²SCAN single point with density of states (22 atoms, 4×4×4 k-mesh, 648-point k-mesh for the density of states): 1.8 min on 16 vCPUs (Intel Xeon)."]}}